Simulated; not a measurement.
{"series": "The ions of MoBrₙ(CO)2, in the gas", "what_changes": "the number of Br ligands, n", "about": "These values are gathered from the members' own records, and the series may have further members that aren't given here. A pair of members is compared in the methods that have both. The methods disagree on it if two put it in opposite orders, each by more than any stated margin, and it's otherwise too close to tell if one is within that margin. Signs are counted likewise. A percentage is null where the mean size is within the margin. Agreement between methods doesn't show that they're right.", "quantities": [{"quantity": "the vertical ionisation energy, in eV", "methods_and_checks": ["Single points in PySCF, in a triple-zeta basis with diffuse functions (quadruple zeta for CCSD(T)), on ωB97X-D3(BJ) structures, with a shared spin–orbit shift and, unless the value is vertical, zero-point energy. A member may never have been made. The check that follows covers only the members that are marked as within it. On 24 measured vertical ionisation energies of transition metals' compounds (d⁰ and d¹⁰ halides and oxides, metallocenes and two carbonyls), ωB97M-V is off by a mean of 0.22 eV (2.3%), which passes the limit of 5% that was set beforehand, as do its trends."], "members": [{"member": "Mo(CO)2", "note": "It's within the check. The singlet of Mo(CO)2 lies too close to its triplet to be sure of its spin.", "ωB97M-V": 7.27, "PBE0-D3(BJ)": 7.47, "r²SCAN-D4": 7.58, "B2GP-PLYP-D3(BJ)": 7.62, "CCSD(T)": 7.46}, {"member": "MoBr(CO)2", "note": "The methods disagree on the spin of MoBr(CO)2: the doublet is lower in B2GP-PLYP-D3(BJ), by up to 0.06 eV. The relaxed MoBr(CO)2 is taken as the quartet in every method.", "ωB97M-V": 8.4, "PBE0-D3(BJ)": 8.44, "r²SCAN-D4": 8.41, "B2GP-PLYP-D3(BJ)": 8.47, "CCSD(T)": 8.39}, {"member": "MoBr2(CO)2", "ωB97M-V": 8.59, "PBE0-D3(BJ)": 8.55, "r²SCAN-D4": 8.45, "B2GP-PLYP-D3(BJ)": 8.39, "CCSD(T)": 8.44}], "agreement": {"margin": 0.05, "all methods": {"on_each_member's_sign": {"agree": 3, "disagree": 0}, "on_each_pair's_order": {"agree": 2, "disagree": 1}}, "PBE0-D3(BJ) against ωB97M-V": {"on_each_member's_sign": {"agree": 3, "disagree": 0}, "on_each_pair's_order": {"agree": 3, "disagree": 0}, "mean_difference": 0.0667, "mean_absolute_difference_as_percent_of_the_mean_size": 1.2, "mean_absolute_difference_in_changes_between_members_as_percent_of_their_mean_size": 18.2}, "r²SCAN-D4 against ωB97M-V": {"on_each_member's_sign": {"agree": 3, "disagree": 0}, "on_each_pair's_order": {"agree": 2, "disagree": 0, "too_close_to_tell": 1}, "mean_difference": 0.06, "mean_absolute_difference_as_percent_of_the_mean_size": 1.9, "mean_absolute_difference_in_changes_between_members_as_percent_of_their_mean_size": 34.1}, "B2GP-PLYP-D3(BJ) against ωB97M-V": {"on_each_member's_sign": {"agree": 3, "disagree": 0}, "on_each_pair's_order": {"agree": 2, "disagree": 1}, "mean_difference": 0.0733, "mean_absolute_difference_as_percent_of_the_mean_size": 2.6, "mean_absolute_difference_in_changes_between_members_as_percent_of_their_mean_size": 41.7}, "CCSD(T) against ωB97M-V": {"on_each_member's_sign": {"agree": 3, "disagree": 0}, "on_each_pair's_order": {"agree": 2, "disagree": 0, "too_close_to_tell": 1}, "mean_difference": 0.01, "mean_absolute_difference_as_percent_of_the_mean_size": 1.4, "mean_absolute_difference_in_changes_between_members_as_percent_of_their_mean_size": 25.8}}}, {"quantity": "the adiabatic ionisation energy, in eV", "methods_and_checks": ["Single points in PySCF, in a triple-zeta basis with diffuse functions (quadruple zeta for CCSD(T)), on ωB97X-D3(BJ) structures, with a shared spin–orbit shift and, unless the value is vertical, zero-point energy. A member may never have been made. Each ion has the lowest form that any start reached. Other isomers weren't searched for, and may lie lower. The check that follows covers only the members that are marked as within it. On 23 measured adiabatic ionisation energies of transition metals' compounds (small oxides, carbonyls, Cp compounds and three monofluorides), ωB97M-V is off by a mean of 0.22 eV (2.9%), which passes the limit of 5% that was set beforehand, as do its trends."], "members": [{"member": "Mo(CO)2", "note": "It's within the check. CCSD(T) is unsure, since its triples move it by 0.76 eV for this value. The singlet of Mo(CO)2 lies too close to its triplet to be sure of its spin.", "ωB97M-V": 6.62, "PBE0-D3(BJ)": 7.08, "r²SCAN-D4": 7.32, "B2GP-PLYP-D3(BJ)": 7.12, "CCSD(T)": 6.81}, {"member": "MoBr(CO)2", "note": "The methods disagree on the spin of MoBr(CO)2: the doublet is lower in B2GP-PLYP-D3(BJ), by up to 0.06 eV. The relaxed MoBr(CO)2 is taken as the quartet in every method. The quintet of MoBr(CO)2⁺ lies too close to its triplet to be sure of its spin.", "ωB97M-V": 7.76, "PBE0-D3(BJ)": 7.84, "r²SCAN-D4": 7.82, "B2GP-PLYP-D3(BJ)": 7.78, "CCSD(T)": 7.84}, {"member": "MoBr2(CO)2", "ωB97M-V": 8.25, "PBE0-D3(BJ)": 8.35, "r²SCAN-D4": 8.34, "B2GP-PLYP-D3(BJ)": 8.19, "CCSD(T)": 8.23}], "agreement": {"margin": 0.05, "all methods": {"on_each_member's_sign": {"agree": 3, "disagree": 0}, "on_each_pair's_order": {"agree": 3, "disagree": 0}}, "PBE0-D3(BJ) against ωB97M-V": {"on_each_member's_sign": {"agree": 3, "disagree": 0}, "on_each_pair's_order": {"agree": 3, "disagree": 0}, "mean_difference": 0.213, "mean_absolute_difference_as_percent_of_the_mean_size": 2.8, "mean_absolute_difference_in_changes_between_members_as_percent_of_their_mean_size": 23.3}, "r²SCAN-D4 against ωB97M-V": {"on_each_member's_sign": {"agree": 3, "disagree": 0}, "on_each_pair's_order": {"agree": 3, "disagree": 0}, "mean_difference": 0.283, "mean_absolute_difference_as_percent_of_the_mean_size": 3.8, "mean_absolute_difference_in_changes_between_members_as_percent_of_their_mean_size": 39.3}, "B2GP-PLYP-D3(BJ) against ωB97M-V": {"on_each_member's_sign": {"agree": 3, "disagree": 0}, "on_each_pair's_order": {"agree": 3, "disagree": 0}, "mean_difference": 0.153, "mean_absolute_difference_as_percent_of_the_mean_size": 2.6, "mean_absolute_difference_in_changes_between_members_as_percent_of_their_mean_size": 34.4}, "CCSD(T) against ωB97M-V": {"on_each_member's_sign": {"agree": 3, "disagree": 0}, "on_each_pair's_order": {"agree": 3, "disagree": 0}, "mean_difference": 0.0833, "mean_absolute_difference_as_percent_of_the_mean_size": 1.3, "mean_absolute_difference_in_changes_between_members_as_percent_of_their_mean_size": 12.9}}}, {"quantity": "the adiabatic electron affinity, in eV", "methods_and_checks": ["Single points in PySCF, in a triple-zeta basis with diffuse functions (quadruple zeta for CCSD(T)), on ωB97X-D3(BJ) structures, with a shared spin–orbit shift and, unless the value is vertical, zero-point energy. A member may never have been made. Each ion has the lowest form that any start reached. Other isomers weren't searched for, and may lie lower. The check that follows covers only the members that are marked as within it. On 36 measured adiabatic electron affinities of transition metals' compounds (mostly oxides and carbonyls, with only two halides), ωB97M-V is off by a mean of 0.20 eV (9.8%), which passes the limit of 12% that was set beforehand, as do its trends."], "members": [{"member": "Mo(CO)2", "note": "It's within the check. ωB97M-V is 0.37 eV from CCSD(T) for this value, so the main value is unsure. The singlet of Mo(CO)2 lies too close to its triplet to be sure of its spin.", "ωB97M-V": 1.09, "PBE0-D3(BJ)": 1.27, "r²SCAN-D4": 1.39, "B2GP-PLYP-D3(BJ)": 1.35, "CCSD(T)": 1.46}, {"member": "MoBr(CO)2", "note": "The methods disagree on the spin of MoBr(CO)2: the doublet is lower in B2GP-PLYP-D3(BJ), by up to 0.06 eV. The relaxed MoBr(CO)2 is taken as the quartet in every method.", "ωB97M-V": 2.33, "PBE0-D3(BJ)": 2.5, "r²SCAN-D4": 2.59, "B2GP-PLYP-D3(BJ)": 2.74, "CCSD(T)": 2.62}, {"member": "MoBr2(CO)2", "ωB97M-V": 2.86, "PBE0-D3(BJ)": 2.91, "r²SCAN-D4": 2.91, "B2GP-PLYP-D3(BJ)": 3.12, "CCSD(T)": 3.06}], "agreement": {"margin": 0.05, "all methods": {"on_each_member's_sign": {"agree": 3, "disagree": 0}, "on_each_pair's_order": {"agree": 3, "disagree": 0}}, "PBE0-D3(BJ) against ωB97M-V": {"on_each_member's_sign": {"agree": 3, "disagree": 0}, "on_each_pair's_order": {"agree": 3, "disagree": 0}, "mean_difference": 0.133, "mean_absolute_difference_as_percent_of_the_mean_size": 6.4, "mean_absolute_difference_in_changes_between_members_as_percent_of_their_mean_size": 7.3}, "r²SCAN-D4 against ωB97M-V": {"on_each_member's_sign": {"agree": 3, "disagree": 0}, "on_each_pair's_order": {"agree": 3, "disagree": 0}, "mean_difference": 0.203, "mean_absolute_difference_as_percent_of_the_mean_size": 9.7, "mean_absolute_difference_in_changes_between_members_as_percent_of_their_mean_size": 14.1}, "B2GP-PLYP-D3(BJ) against ωB97M-V": {"on_each_member's_sign": {"agree": 3, "disagree": 0}, "on_each_pair's_order": {"agree": 3, "disagree": 0}, "mean_difference": 0.31, "mean_absolute_difference_as_percent_of_the_mean_size": 14.8, "mean_absolute_difference_in_changes_between_members_as_percent_of_their_mean_size": 8.5}, "CCSD(T) against ωB97M-V": {"on_each_member's_sign": {"agree": 3, "disagree": 0}, "on_each_pair's_order": {"agree": 3, "disagree": 0}, "mean_difference": 0.287, "mean_absolute_difference_as_percent_of_the_mean_size": 13.7, "mean_absolute_difference_in_changes_between_members_as_percent_of_their_mean_size": 9.6}}}, {"quantity": "the peak of the total cross section for ionisation by electrons, in Å²", "methods_and_checks": ["The binary-encounter-Bethe (BEB) model, on PySCF's Hartree–Fock orbitals with its threshold moved to DFT's ionisation energy, or on G₀W₀'s levels from ωB97X-D3(BJ). Both have core potentials beyond Ne. On 1 measured peak cross section of a transition metal's compound, BEB on Hartree–Fock's levels is off by 0.30 Å² (2.0%), but that is too few to judge."], "members": [{"member": "Mo(CO)2", "note": "The singlet of Mo(CO)2 lies too close to its triplet to be sure of its spin.", "BEB on Hartree–Fock's levels": 11.6, "BEB on G₀W₀'s levels": 13.7}, {"member": "MoBr(CO)2", "note": "The methods disagree on the spin of MoBr(CO)2: the doublet is lower in B2GP-PLYP-D3(BJ), by up to 0.06 eV. The relaxed MoBr(CO)2 is taken as the quartet in every method.", "BEB on Hartree–Fock's levels": 13.6, "BEB on G₀W₀'s levels": 15.9}, {"member": "MoBr2(CO)2", "BEB on Hartree–Fock's levels": 16.8, "BEB on G₀W₀'s levels": 19.7}], "agreement": {"BEB on G₀W₀'s levels against BEB on Hartree–Fock's levels": {"on_each_member's_sign": {"agree": 3, "disagree": 0}, "on_each_pair's_order": {"agree": 3, "disagree": 0}, "mean_difference": 2.43, "mean_absolute_difference_as_percent_of_the_mean_size": 17.4, "mean_absolute_difference_in_changes_between_members_as_percent_of_their_mean_size": 15.4}}}, {"quantity": "the mean static electronic polarisability, in Å³", "methods_and_checks": ["ωB97M-V without its VV10 term, in PySCF, with all electrons in x2c-TZVPPall and diffuse functions. The polarisability is the electronic part alone, from the dipole in small static fields. The check that follows covers only the members that are marked as within it. On 16 measured polarisabilities (of hydrides, halides, three metallocenes and OsO4), ωB97M-V is off by a mean of 0.31 Å³ (3.6%), which passes the limit of 6% that was set beforehand, as do its trends."], "members": [{"member": "Mo(CO)2", "note": "The singlet of Mo(CO)2 lies too close to its triplet to be sure of its spin.", "ωB97M-V": 12.5}, {"member": "MoBr(CO)2", "note": "The methods disagree on the spin of MoBr(CO)2: the doublet is lower in B2GP-PLYP-D3(BJ), by up to 0.06 eV. The relaxed MoBr(CO)2 is taken as the quartet in every method.", "ωB97M-V": 14.8}, {"member": "MoBr2(CO)2", "ωB97M-V": 17.6}]}]}